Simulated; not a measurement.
{"formula": "Ac2ZnRhO6", "space_group": "P2_1/c", "property": "relaxed structure and formation energy", "method": {"name": "r²SCAN", "program": "dft", "known_error": "On oxides and halides in our tests, it missed measured formation enthalpies by 0.07 eV per atom and volumes by 1% on average."}, "notes": ["A learned potential took the relaxation's first steps, and DFT finished it. No distortion of lower symmetry was looked for, except any that an order of spins or orbitals brings, so the crystal may be unstable against one.", "The values with spin–orbit coupling rest on a further run, with no atom moved and the spins started along c. All the others leave it out.", "The hull is built from a list of measured and predicted phases of these elements, in the same method. Most of those were relaxed by a learned potential and then loosely by DFT, which in a few left the potential's cell as it was.", "In our tests the cohesive energies of 22 transition metals missed by 0.4 eV per atom on average, and a compound carries its elements' errors in proportion.", "A label such as O1 counts that element's sites, in the structure's order.", "The formation energy is relative to hcp Zn, fcc Rh, fcc Ac and O₂ molecules.", "Our list of phases has no other structure of this formula, so none was compared.", "Actinium has no stable isotope, so this crystal is radioactive.", "Its gap is called direct or indirect in the zone of the magnetic cell, which is twice as large as the crystal's primitive cell and folds its bands.", "The magnetic orders were compared without spin–orbit coupling, which is strong on Rh, and can change which is lowest.", "r²SCAN can choose the wrong magnetic order, or give one to a crystal that really has none."], "caution": "Some of these results are doubtful; see the notes after them.", "values": {"formation_energy_eV_per_atom": -2.497, "energy_above_hull_meV_per_atom": 0, "cohesive_energy_eV_per_atom": 5.6, "band_gap_eV": 0.2, "gap_is_direct": true, "least_direct_gap_eV": 0.2, "density_g_per_cm3": 9.2, "volume_Å3_per_atom": 12.96, "magnetic_order": "antiferromagnetic", "kind_of_order_is_decided_in_this_method": false, "net_moment_μB_per_formula_unit": 0.0, "formation_energy_with_spin_orbit_eV_per_atom": -2.495, "band_gap_with_spin_orbit_eV": 0.17, "dimensions_of_bonding": 3, "is_polar": false, "nearest_neighbours_Å": {"Rh–O": 1.98, "Zn–O": 2.07, "Ac–O": 2.51}, "neighbours": {"Zn": "6 O at 2.07 Å [ZnO₆ octahedron]", "Rh": "6 O (2 at 1.98, 2 at 1.99 and 2 at 2.05 Å) [RhO₆ octahedron]", "Ac": "9 O at 2.51 to 3.00 Å [2 more O at 3.18 to 3.27 Å]", "O1": "1 Rh at 2.05 Å, 1 Zn at 2.07 Å (Rh–O–Zn 161°) and 3 Ac (1 at 2.51, 1 at 2.67 and 1 at 3.00 Å)", "O2": "1 Rh at 1.98 Å, 1 Zn at 2.07 Å (Rh–O–Zn 161°) and 3 Ac (1 at 2.57, 1 at 2.74 and 1 at 2.86 Å)", "O3": "1 Rh at 1.99 Å, 1 Zn at 2.07 Å (Rh–O–Zn 160°) and 3 Ac (1 at 2.56, 1 at 2.75 and 1 at 2.86 Å)"}, "shortest_distances_of_other_pairs_Å": {"Zn–Ac": 3.35, "Rh–Ac": 3.36, "Ac–Ac": 3.97, "Zn–Rh": 4.0}, "lowest_mixture_of_other_formulas": [{"formula": "Ac5Rh2O12", "space_group": "C2/m", "share_of_atoms": 0.633, "formation_energy_eV_per_atom": -2.742, "structure_is_from": "Alexandria"}, {"formula": "ZnO", "space_group": "P6_3mc", "share_of_atoms": 0.2, "formation_energy_eV_per_atom": -1.636, "structure_is_from": "the Materials Project"}, {"formula": "AcRhO3", "space_group": "Pnma", "share_of_atoms": 0.167, "formation_energy_eV_per_atom": -2.356, "structure_is_by_analogy": true}], "energy_above_that_mixture_meV_per_atom": -41}, "structure": {"cell": {"a": 5.682, "b": 5.62, "c": 9.913, "beta": 125.01}, "sites": [["Zn", "2a", 0, 0, 0], ["Rh", "2d", 0.5, 0, 0.5], ["Ac", "4e", 0.2521, 0.0242, 0.7494], ["O", "4e", 0.1904, 0.0048, 0.2515], ["O", "4e", 0.263, 0.7178, 0.0331], ["O", "4e", 0.3169, 0.2269, 0.034]], "relaxed_in": "r²SCAN", "before_relaxation": {"source": "a guess, made by putting other elements into another crystal's structure, and relaxing or resizing it with learned potentials", "space_group": "P2_1/c", "cell": {"a": 5.68, "b": 5.675, "c": 9.8, "beta": 125.27}, "sites": [["Zn", "2a", 0, 0, 0], ["Rh", "2d", 0.5, 0, 0.5], ["Ac", "4e", 0.2569, 0.0404, 0.7503], ["O", "4e", 0.1801, 0.0061, 0.2537], ["O", "4e", 0.2528, 0.7061, 0.038], ["O", "4e", 0.3336, 0.2144, 0.0382]]}}, "notes_on_the_results": {"notes": ["Through its 6 O, Zn shares faces with 2 Ac, edges with 6 Ac, and corners with 6 Rh. Through its 6 O, Rh shares faces with 2 Ac, edges with 6 Ac, and corners with 6 Zn. Through its 9 O, Ac shares faces with 1 Zn and 1 Rh, edges with 3 Zn, 3 Rh and 6 Ac, and corners with 6 Ac.", "The magnetic order is undecided, since the lowest states are too close to rank with confidence.", "Spin–orbit coupling changes the gap by at most a third, and on average narrows the direct gaps by under a third of the least one, so the bands are taken not to be inverted by it. Its band edges weren't searched for again with spin–orbit coupling, so its gap with that may be too wide.", "Without a U, the gap in r²SCAN of a compound with moments on an open d shell can be several times too narrow."]}, "run_times": {"relaxation_and_ground_state": ["The learned potential PET-MAD, first guess at the structure, which DFT may not use (20 atoms): 11 s on 4 vCPUs (AMD EPYC).", "r²SCAN single point, 2 runs (20 atoms): 25 s (72 k-points, light settings) and 10 min (36 k-points, spin-polarised) on 4 vCPUs (Intel Xeon).", "r²SCAN single point, 15 runs (spin-polarised): from 24 s (20 atoms, 72 k-points, light settings) to 9.3 min (40 atoms, 192 k-points) on 16 vCPUs, summing to 29 min.", "r²SCAN relaxation, 3 runs (spin-polarised): from 7.6 min to 15 min (both of those: 40 atoms, 36 k-points, 5 steps) on 16 vCPUs (Intel Xeon), summing to 38 min.", "r²SCAN single point with band energies, 3 runs (40 atoms, spin-polarised): from 3.2 min (24 k-points, bands at 15 k-points) to 15 min (192 k-points, bands at 108 k-points) on 16 vCPUs (Intel Xeon), summing to 30 min.", "r²SCAN+SOC single point with band energies (40 atoms, 24 k-points, bands at 15 k-points): 24 min on 16 vCPUs (Intel Xeon).", "Together these used 33 vCPU-hours."]}}